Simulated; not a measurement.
{"formula": "Rb2ZnTe2", "space_group": "Ibam", "property": "orbital make-up of the electronic states", "method": {"name": "r²SCAN+rVV10, with Löwdin's projections of the states", "program": "our DFT code", "known_error": "In our tests on 61 crystals, our DFT code and VASP agreed within 0.05 eV on a centre and 1 point on a share nine times in ten, but another choice of orbitals often changes a share by 10 to 60% of itself, and typically moves a centre by 0.1 eV, or by 0.3 for an early metal's d and 0.7 for a metal's p."}, "notes": ["Our DFT code projects the states on free atoms' orbitals, made orthogonal by Löwdin's method, and our own script averages over energy, so counts and shares are approximate.", "A shell's centre is the mean energy of the middle 80% of its filled states, over all its element's atoms, and its marks are the means around their 10% and 90% points. Its count includes its share of the bonds, so a formally empty shell has one too.", "In our tests against measurement (in arXiv:1505.05245 and arXiv:2007.11150), r²SCAN put the d states of Zn and Cd 1.6 to 3.2 eV too high.", "Energies are from the valence-band top, and states are counted down to −17 eV. A shell may have gaps between its marks, so its centre is a mean and needn't be a level. Weight in a distant band can pull a mark far out, and the centre too.", "The shares of the highest filled and the lowest empty state are means over any states that are degenerate with them. Those within 0.3 eV can differ, since a flatter band nearby can outweigh that state.", "These states are calculated without spin–orbit coupling, which would split Rb 4p and Te 5p.", "The remaining notes are on the crystal's structure and ground state.", "The gap in r²SCAN+rVV10 is typically 20 to 30% too narrow, by our tests.", "With spin–orbit coupling a gap in r²SCAN+rVV10 is usually too narrow, so it needn't be nearer the real one than the gap without."], "caution": "Some of these results are doubtful; see the notes after them.", "structure": {"cell": {"a": 7.474, "b": 14.497, "c": 7.005}, "sites": [["Rb", "8j", 0.1803, 0.3576, 0], ["Zn", "4a", 0, 0, 0.25], ["Te", "8j", 0.1871, 0.1034, 0]], "relaxed_in": "r²SCAN+rVV10", "starting_structure": "a calculated one, made by putting other elements into a structure from the Materials Project or the Crystallography Open Database and relaxing it with the learned potential PET-OMat"}, "values": {"filled_shells": {"Rb 4p": {"electrons_per_atom": 6.0, "centre_eV": -10.95, "lower_mark_eV": -11.2, "upper_mark_eV": -10.6}, "Zn 3d": {"electrons_per_atom": 10.0, "centre_eV": -6.33, "lower_mark_eV": -6.4, "upper_mark_eV": -6.2}, "Te 5s": {"electrons_per_atom": 1.9, "centre_eV": -9.84, "lower_mark_eV": -10.9, "upper_mark_eV": -8.0}, "Te 5p": {"electrons_per_atom": 5.2, "centre_eV": -1.14, "lower_mark_eV": -3.2, "upper_mark_eV": -0.2}}, "shares_within_0.3_eV_of_the_valence_band_top_percent": {"Te 5p": 95, "Zn 3d": 2, "the rest": 3}, "shares_within_0.3_eV_of_the_conduction_band_bottom_percent": {"Te 5p": 24, "Te 5s": 1, "the rest": 74}, "shares_of_the_highest_filled_state_percent": {"Te 5p": 96, "Zn 3d": 2, "the rest": 2}, "shares_of_the_lowest_empty_state_percent": {"Te 5p": 22, "the rest": 77}}, "ground_state": {"method": "r²SCAN+rVV10", "program": "our DFT code", "energy_above_hull_meV_per_atom": 0, "magnetic_order": "none"}, "notes_on_the_results": {"notes": ["The highest energy at which Rb 4p holds most of the states is −10.81 eV, and the next band begins 0.40 eV above that.", "The rest of the states lies in shells that aren't named, such as most elements' outer s, or in no orbital, as between the atoms. At the conduction-band bottom it is so large that the named shells are a poor description. Most metals' empty p shells aren't projected on, so their neighbours' counts and shares take in part of that weight."]}, "run_times": {"this_property": ["Our DFT code, r²SCAN+rVV10 single point with density of states (10 atoms, 4×4×4 k-mesh, 9×9×9 k-mesh for the density of states): 23 s on 16 vCPUs (AMD EPYC)."]}}